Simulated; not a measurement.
{"formula": "InSiO3", "space_group": "P-31m", "property": "point defect", "of": {"defect": "Si vacancy"}, "method": {"name": "r²SCAN supercell at one k-point, searched from several starting structures in PBEsol, corrected for its size, and set against HSE06's band edges", "program": "VASP 6.6.1, with our DFT code for the band edges and the permittivity, and pydefect 0.10.1 for the correction", "known_error": "This sort of defect wasn't checked systematically, but donors' levels deeper than 0.1 eV were 0.4 eV from measured ones on average, and anion vacancies' 0.6 eV; formation energies were 0.5 eV off for Schottky and Frenkel pairs, nearly all in halides, and a like calculation of neutral oxygen vacancies was 0.8 eV off."}, "notes": ["Charges from +2 to −4 were calculated, in a supercell of 80 atoms whose images lie 10.7 Å apart. There, at one mean-value k-point, away from Γ, VASP relaxed 25 defect structures with PBEsol, and then, with r²SCAN, the best at each charge that the defect held. A relaxation stops, often at its first step in the second functional, once it is predicted to gain under 4 meV more in the first or 8 meV in the second, and that gain is counted. One that runs out of steps may have up to 50 meV left. The size correction (after Kumagai and Oba) uses a static permittivity of 7.6 to 9.2 by axis.", "Two or more of the vacancy's holes can bond the anions around it in many ways, and the search began from few of those. In our tests on cations' vacancies a wider one lowered some states by over 1 eV, and changed the stable charges of 25 of 38, mostly by adding a positive one low in the gap. So at the charges that hold that many holes the energy may be too high, and a stable charge or a level may be missing or wrong.", "The remaining notes are on the crystal's structure and ground state.", "The gap in r²SCAN is typically 20 to 30% too narrow, by our tests."], "caution": "Some of these results are doubtful; see the notes after them.", "values": {"host_band_gap_eV": 4.35, "stable_charges": [1, 0, -1, -2, -3, -4], "further_charges_may_be_stable": true, "transition_levels": [{"charges": "+1/0", "above_valence_band_eV": 0.44, "below_conduction_band_eV": 3.91}, {"charges": "0/-1", "above_valence_band_eV": 0.93, "below_conduction_band_eV": 3.42}, {"charges": "-1/-2", "above_valence_band_eV": 1.73, "below_conduction_band_eV": 2.62}, {"charges": "-2/-3", "above_valence_band_eV": 2.25, "below_conduction_band_eV": 2.1}, {"charges": "-3/-4", "above_valence_band_eV": 2.57, "below_conduction_band_eV": 1.79}], "formation_energy_with_fermi_level_at_valence_band_top_eV": {"+1": 11.61, "0": 12.05, "-1": 12.98, "-2": 14.71, "-3": 16.95, "-4": 19.52}, "formation_energy_with_fermi_level_in_mid_gap_eV": 10.35, "growth_for_these_energies": {"favours_the_defect": "most", "chemical_potentials_from_elements_at_0_K_eV": {"Si": -2.74}, "in_equilibrium_with": ["the phases into which the crystal would decompose, in its place", "elemental In", "solid SiO₂ from the Materials Project", "solid In₂Si₂O₇ from the Materials Project"]}, "unpaired_electrons": {"+1": 5, "0": 4, "-1": 3, "-2": 2, "-3": 1, "-4": 0}, "capture_of_a_carrier": {"charge_before": -3, "captures": "hole", "zero_phonon_line_eV": 2.25, "relaxation_energy_eV": 0.48, "mean_phonon_energy_meV": 54, "huang_rhys_factor": 8.8, "classical_barrier_to_nonradiative_capture_eV": 1.64, "emission_peak_if_radiative_eV": 1.77, "emission_width_at_300_K_eV": 0.43}}, "structure": {"cell": {"a": 4.75, "c": 6.827}, "sites": [["In", "2e", 0, 0, 0.3007], ["Si", "2c", "1/3", "2/3", 0], ["O", "6k", 0.379, 0, 0.1437]], "relaxed_in": "r²SCAN", "starting_structure": "a calculated one from the Alexandria database"}, "ground_state": {"method": "r²SCAN", "program": "our DFT code", "energy_above_hull_meV_per_atom": 74, "magnetic_order": "none"}, "notes_on_the_results": {"notes": ["Aligned by the mean electrostatic potential, HSE06's valence-band top lies 0.51 eV below r²SCAN's, and its conduction-band bottom 0.25 eV above r²SCAN's, whose gap is 3.59 eV with the supercell's settings. Unless it is said below, a deep level stays put while those edges move, so its depth changes by that edge's shift.", "At a charge of 0, with four unpaired electrons and 80% of the atoms' spin on six O, its 6 nearest O (at first 1.78 Å away) move about 0.15 Å outwards. At a charge of −1, with three unpaired electrons and 83% of the atoms' spin on six O, its 6 nearest O (at first 1.78 Å away) move about 0.2 Å outwards. At a charge of +1, with five unpaired electrons and 77% of the atoms' spin on six O, its 6 nearest O (at first 1.78 Å away) move about 0.15 Å outwards. At a charge of −2, with two unpaired electrons and 83% of the atoms' spin on six O, its 6 nearest O (at first 1.78 Å away) move about 0.2 Å outwards. At a charge of −3, with one unpaired electron and 81% of the atoms' spin on four O, its 6 nearest O (at first 1.78 Å away) move about 0.25 Å outwards.", "These energies put the crystal 74 meV per atom above its competing phases of other formulas, so it is taken as level with them, which narrows the chemical potentials' range or fixes them.", "At a charge of −3 the defect can capture a hole from the valence-band top, which frees 2.25 eV. The atoms then move, by 2.6 amu^½ Å in mass-weighted distance, and give 0.48 eV to phonons, so the emission peaks at 1.77 eV. Of that relaxation, 0.25 eV is the correction for the cell's size, mostly for the ions' polarisation beyond it. The motion and its forces are only those within the cell. By the forces that set off that motion, the phonons' mean energy is 54 meV, and so the Huang–Rhys factor is 8.8. That makes the band 0.38 eV wide at half its height in the cold, and 0.43 eV at 300 K. The two states' parabolas cross 1.6 eV up, which is the classical barrier to capture without light. Any error in HSE06's gap passes into these energies. Stiff modes rule the phonons' mean energy, so the Huang–Rhys factor is a lower bound. The hole is taken from its band's edge, though by this method it first traps itself in this crystal, by 0.32 eV, which would lower the zero-phonon line by as much. In our tests in GaN, this method's emission peaks were 0.15 to 0.9 eV too low.", "With the Fermi level at the valence-band top, the formation energy is 13.13 eV at a charge of +2. By these runs that charge is never stable, and in a larger cell the defect may not keep it.", "O₂ is taken as no richer than at 1000 K and 1 bar, and all else is at 0 K. No growth is in equilibrium with so unstable a crystal. Its own atoms' chemical potentials are on average 0.07 eV higher than those that are used, and one element's may be many times that, which would shift the formation energies, but not the levels.", "The size correction reaches 3.9 eV, so the energy at a charge of −3 and −4 is less sure. The level (+1/0) lies inside r²SCAN's own valence band, and would leave the gap if it moved with that edge to HSE06's. By this method, the last hole at a charge of +1 is bound hardly more deeply, if at all, than one that traps itself in the perfect crystal, which gains 0.32 eV with its self-interaction avoided. So it may belong or pass to the host, and that charge may not be stable. Its structure at a charge of −4 isn't described here, and may differ by bonds that are broken or made. Each charge's spin was chosen at a k-point that splits degenerate levels, and in PBEsol unless another came close there, so a higher one may be the true one. HSE06 often makes so wide a gap too narrow, by a few tenths of an eV or, in the widest, by over 2 eV, so levels may lie further from one edge or both than is given, and one just inside the true gap may be missed. The edges' error also passes into the formation energies of charged states, and of those with a shallow or localised carrier.", "The remaining notes are on the crystal's structure and ground state.", "The crystal's relaxation began in space group P-1 with 10 atoms in the primitive cell, and ended within 0.03 Å of the higher symmetry of space group P-31m."]}, "run_times": {"this_property": ["Our DFT code, r²SCAN single point, 2 runs (10 atoms): 4 s (75 k-points) and 8 s (288 k-points) on 4 vCPUs.", "Our DFT code, HSE06 single point with band energies (10 atoms, 45 k-points, bands at 5 k-points): 41 s on 16 vCPUs (AMD EPYC).", "Our DFT code, r²SCAN single point with band energies (10 atoms, 144 k-points, bands at 4 k-points): 11 s on 4 vCPUs (Intel Xeon 6975P-C).", "Our DFT code, r²SCAN DFPT Γ-point phonons, permittivity and Born charges with their ground state (10 atoms, 75 k-points, further k-points of its own for the field's response): 18 s on 16 vCPUs (AMD EPYC).", "pydefect, finite-size charge corrections, 28 runs: 2 to 4 s each on 4 vCPUs, summing to 71 s.", "Its runs, timed or not, include those on the perfect crystal, and any on an element, but not those behind its hull of competing phases."]}}